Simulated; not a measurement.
{"formula": "In2Si2O7", "space_group": "C2/m", "property": "Raman spectrum", "method": {"name": "harmonic modes at Γ, from force constants, Born charges and Raman tensors by perturbation theory in r²SCAN, with Placzek's formula for a powder's areas at 532 nm and 300 K, off resonance", "program": "The DFT code, with our own scripts for the modes, their symmetries and their areas", "known_error": "In our tests on 40 insulators, half of 110 measured Raman lines were met within 1.4%, and nine in ten within 7%; the line of largest area was the one that is measured strongest in 8 of 10 crystals (whose spectra we took from memory), and no efficiency was set against a measured one."}, "notes": ["Strongest means of largest area. Widths aren't calculated, and a narrow line may stand taller.", "The remaining notes are on the crystal's structure and ground state.", "The gap in r²SCAN is typically 20 to 30% too narrow, by our tests."], "caution": "Some of these results are doubtful; see the notes after them.", "values": {"lines_allowed_by_symmetry": 15, "strongest_line_cm-1": 177, "strongest_line_percent_of_area": 22, "strongest_line_efficiency_1e-9_per_cm_per_sr": 15, "total_efficiency_1e-9_per_cm_per_sr": 70, "lines": [{"frequency_cm-1": 110, "symmetry": "Bg", "area_percent_of_strongest": 29, "kinetic_energy_and_motion": "In 96%"}, {"frequency_cm-1": 177, "symmetry": "Ag", "area_percent_of_strongest": 100, "kinetic_energy_and_motion": "In 82%"}, {"frequency_cm-1": 311, "symmetry": "Ag", "area_percent_of_strongest": 30, "kinetic_energy_and_motion": "O 80%; turns Si₂O₇ groups"}, {"frequency_cm-1": 372, "symmetry": "Ag", "area_percent_of_strongest": 24, "kinetic_energy_and_motion": "O 95%; bends Si₂O₇ groups"}, {"frequency_cm-1": 388, "symmetry": "Bg", "area_percent_of_strongest": 56, "kinetic_energy_and_motion": "O 83%; bends Si₂O₇ groups"}, {"frequency_cm-1": 437, "symmetry": "Ag", "area_percent_of_strongest": 87, "kinetic_energy_and_motion": "O 83%, Si 16%; bends Si₂O₇ groups"}, {"frequency_cm-1": 940, "symmetry": "Bg", "area_percent_of_strongest": 42, "kinetic_energy_and_motion": "O 63%, Si 37%; stretches Si–O antisymmetrically"}, {"frequency_cm-1": 960, "symmetry": "Ag", "area_percent_of_strongest": 40, "kinetic_energy_and_motion": "O 68%, Si 32%; stretches Si–O"}], "other_lines_cm-1": [180, 194, 444, 480, 526, 681, 932], "optical_modes_by_where_symmetry_allows_them": {"Raman": "8Ag + 7Bg", "infrared": "6Au + 9Bu"}, "mean_electronic_permittivity": 3.23}, "structure": {"cell": {"a": 6.65, "b": 8.634, "c": 4.711, "beta": 102.82}, "sites": [["In", "4g", 0, 0.3078, 0], ["Si", "4i", 0.2201, 0, 0.4101], ["O", "2c", 0, 0, 0.5], ["O", "4i", 0.3897, 0, 0.7171], ["O", "8j", 0.2349, 0.1558, 0.2186]], "relaxed_in": "r²SCAN", "starting_structure": "a measured one from the Crystallography Open Database"}, "ground_state": {"method": "r²SCAN", "program": "dft", "energy_above_hull_meV_per_atom": 0, "magnetic_order": "none"}, "notes_on_the_results": {"notes": ["Of the 15 lines, 8 are described in full. What is described has about 89% of the area, and takes in the 8 strongest.", "The line at 437 cm⁻¹ is 87% as strong as the strongest, so a small error could make them change places.", "A separate calculation of its harmonic spectrum, by frozen waves, found no imaginary mode at its own wavevectors."]}, "run_times": {"this_property": ["r²SCAN DFPT Γ-point phonons, permittivity and Born charges with their ground state (11 atoms, 80 k-points, 128-point k-mesh for the field's response in a reduced basis): 3.0 min on 16 vCPUs (Intel Xeon).", "r²SCAN DFPT Raman tensors and χ⁽²⁾ with their ground state (11 atoms, 36 k-points, 6×6×6 k-mesh for the field's response in a reduced basis): 4.8 min on 16 vCPUs (AMD EPYC).", "Together these used 2.1 vCPU-hours."]}}